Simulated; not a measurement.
{"formula": "AgScO2", "space_group": "R-3m", "property": "point defect", "of": {"defect": "interstitial O"}, "method": {"name": "HSE06 supercell at one k-point, with the atoms held where r²SCAN left them after a search in PBEsol, and corrected for its size", "program": "VASP 6.6.1, with our DFT code for the band gap and the permittivities, and pydefect 0.10.1 for the correction", "known_error": "This sort of defect wasn't checked systematically, but donors' levels deeper than 0.1 eV were 0.3 eV from measured ones on average, and anion vacancies' 0.5 eV."}, "notes": ["Charges from +2 to −2 were calculated, in a supercell of 64 atoms whose images lie 9.7 Å apart. There, at one mean-value k-point, away from Γ, VASP relaxed 18 defect structures with PBEsol, and then, with r²SCAN, the best at each charge that the defect held. A relaxation stops, often at its first step in the second functional, once it is predicted to gain under 4 meV more in the first or 8 meV in the second, and that gain is counted. One that runs out of steps may have up to 50 meV left. The size correction (after Kumagai and Oba) uses a static permittivity of 8.4 to 14.1 by axis.", "VASP then ran HSE06 on six of the defect's structures and on the perfect cell, with the atoms held. Those are the states that were stable in r²SCAN or might become so, and the hybrid hasn't tested any other charge. The valence-band top is the perfect cell's highest level, moved by r²SCAN's step from its k-point to the true top, and the gap of 3.5 eV is HSE06's by our DFT code.", "Each charge's spin was chosen at a k-point that splits degenerate levels, and in PBEsol unless another came close there, so a higher one may be the true one. Only its likeliest places were calculated, so a lower one may have been missed. Only the nearest neighbours are listed, so longer bonds may be left out.", "The remaining notes are on the crystal's structure and ground state.", "r²SCAN puts Cu's and Ag's filled d levels too high, so such a compound's gap is typically 0.8 to 1.5 eV too narrow, and can close."], "caution": "Some of these results are doubtful; see the notes after them.", "values": {"host_band_gap_eV": 3.51, "stable_charges": [1, 0, -1, -2], "transition_levels": [{"charges": "+1/0", "above_valence_band_eV": 0.39, "below_conduction_band_eV": 3.13}, {"charges": "0/-1", "above_valence_band_eV": 1.45, "below_conduction_band_eV": 2.06}, {"charges": "-1/-2", "above_valence_band_eV": 2.4, "below_conduction_band_eV": 1.11}]}, "structure": {"cell": {"a": 3.204, "c": 18.604}, "sites": [["Ag", "3a", 0, 0, 0], ["Sc", "3b", 0, 0, 0.5], ["O", "6c", 0, 0, 0.1116]], "relaxed_in": "r²SCAN", "starting_structure": "a calculated one from the Materials Project"}, "ground_state": {"method": "r²SCAN", "program": "our DFT code", "energy_above_hull_meV_per_atom": 0, "magnetic_order": "none"}, "notes_on_the_results": {"notes": ["As the Fermi level rises through the gap, the defect's charge goes from +1 to 0, then −1, then −2. (+1/0) lies 0.39 eV above the valence-band top and 3.13 eV below the conduction-band bottom. (0/−1) lies 1.45 eV above the valence-band top and 2.06 eV below the conduction-band bottom. (−1/−2) lies 2.40 eV above the valence-band top and 1.11 eV below the conduction-band bottom.", "Counting from the valence-band top, the study from r²SCAN's energies, in the same gap, has (+2/+1) at 0.33 eV; (+1/0) at 0.75 eV; (0/−1) at 1.66 eV; (−1/−2) at 2.44 eV. Not all of that study's levels are settled.", "At a charge of −2, it has 1 Sc at 1.97 Å and 3 Ag at 2.22 Å. At a charge of −1, with one unpaired electron and 48% of the atoms' spin on one O, it has 1 Sc at 2.11 Å, 3 Ag at 2.14 to 2.35 Å and 2 O at 2.52 Å. At a charge of 0, with two unpaired electrons and 39% of the atoms' spin on one O, it has 3 Ag at 2.15 Å, 1 Sc at 2.28 Å and 3 O at 2.59 Å. At a charge of +1, with one unpaired electron and 66% of the atoms' spin on one O and three Ag, it has 3 Ag at 2.06 to 2.19 Å and 1 Sc at 2.47 Å.", "HSE06 often makes so wide a gap too narrow, by a few tenths of an eV or, in the widest, by over 2 eV, so levels may lie further from one edge or both than is given, and one just inside the true gap may be missed."]}, "run_times": {"this_property": ["Our DFT code, r²SCAN single point (4 atoms, 196 k-points): 5 s on 4 vCPUs (AMD EPYC).", "Our DFT code, HSE06 single point with band energies, 2 runs (4 atoms, 196 k-points): 13 s (bands at 1 k-point) and 21 s (bands at 2 k-points) on 16 vCPUs (AMD EPYC).", "Our DFT code, r²SCAN single point with band energies (4 atoms, 432 k-points, bands at 4 k-points): 6 s on 4 vCPUs (AMD EPYC).", "Our DFT code, r²SCAN DFPT Γ-point phonons, permittivity and Born charges with their ground state (4 atoms, 196 k-points, further k-points of its own for the field's response): 20 s on 4 vCPUs (AMD EPYC).", "pydefect, finite-size charge corrections, 30 runs: 2 to 9 s each on 4 vCPUs, summing to 1.7 min.", "Its runs, timed or not, include those on the perfect crystal, and the semilocal search for the defect's structures."]}}